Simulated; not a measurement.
{"formula": "Ge2SiAs3", "space_group": "C2/m", "property": "point defect", "of": {"defect": "Te on As's site", "site": ["As", "4i", 0.3428, 0, 0.9547]}, "method": {"name": "r²SCAN+rVV10 supercell at one k-point, searched from several starting structures in PBEsol, corrected for its size, and set against HSE06's band edges", "program": "VASP 6.6.1, with our DFT code for the band edges and the permittivity, and pydefect 0.10.1 for the correction"}, "notes": ["Charges from +1 to −3 were calculated, in a supercell of 48 atoms whose images lie 9.8 Å apart. There, at one mean-value k-point, away from Γ, VASP relaxed 24 defect structures with PBEsol, and then, with r²SCAN+rVV10, the best at each charge that the defect held. A relaxation stops, often at its first step in the second functional, once it is predicted to gain under 4 meV more in the first or 8 meV in the second, and that gain is counted. One that runs out of steps may have up to 50 meV left. The size correction (after Kumagai and Oba) uses a static permittivity of 10.0 to 13.4 by axis. Of three sites it is on the one that is lowest at a charge of +1, by 0.02 and 0.08 eV in PBEsol. Its other charges were started only there, and on another site its levels may differ."], "caution": "Some of these results are doubtful; see the notes after them.", "structure": {"cell": {"a": 16.115, "b": 3.741, "c": 9.607, "beta": 104.11}, "sites": [["Ge", "4i", 0.0685, 0, 0.0895], ["Ge", "4i", 0.2598, 0, 0.7049], ["Si", "4i", 0.371, 0, 0.5799], ["As", "4i", 0.0385, 0, 0.3313], ["As", "4i", 0.3406, 0, 0.3256], ["As", "4i", 0.3428, 0, 0.9547]], "relaxed_in": "r²SCAN+rVV10", "starting_structure": "a calculated one, made by putting other elements into a structure from the Materials Project or the Crystallography Open Database and relaxing it with the learned potential PET-OMat"}, "values": {"host_band_gap_eV": 1.1, "stable_charges": [1, -1], "further_charges_may_be_stable": true, "transition_levels": [{"charges": "+1/-1", "above_valence_band_eV": 1.06, "below_conduction_band_eV": 0.04}], "formation_energy_with_fermi_level_at_valence_band_top_eV": {"+1": 0.24, "-1": 2.35, "-2": 4.08}, "formation_energy_with_fermi_level_in_mid_gap_eV": 0.79, "growth_for_these_energies": {"favours_the_defect": "most", "chemical_potentials_from_elements_at_0_K_eV": {"Te": -0.11, "As": -0.08}, "in_equilibrium_with": ["solid GeAs from the Materials Project", "solid GeTe from Alexandria"]}}, "ground_state": {"method": "r²SCAN+rVV10", "program": "our DFT code", "energy_above_hull_meV_per_atom": 4, "magnetic_order": "none"}, "notes_on_the_results": {"notes": ["Aligned by the mean electrostatic potential, HSE06's valence-band top lies 0.11 eV below r²SCAN+rVV10's, and its conduction-band bottom 0.22 eV above r²SCAN+rVV10's, whose gap is 0.77 eV with the supercell's settings. Unless it is said below, a deep level stays put while those edges move, so its depth changes by that edge's shift.", "The level (+1/−1) takes more than one electron at once, but there the charge 0 lies 0.01 eV higher by a hydrogen-like estimate, so near that a negative U isn't shown.", "At a charge of +1, it has 3 Ge at 2.66 Å, where As had 3 Ge at 2.45 Å. At a charge of −1, it has 2 Ge at 2.59 Å, where As had 3 Ge at 2.45 Å (of which 1 Ge is now 3.84 Å away), and one Ge atom has moved 1.4 Å away from the defect's site.", "These energies put the crystal 4 meV per atom above its competing phases of other formulas, which is within the functional's error, so it is taken as level with them, which narrows the chemical potentials' range or fixes them.", "With the Fermi level at the valence-band top, the formation energy is 5.68 eV at a charge of −3. By these runs that charge is never stable, and in a larger cell the defect may not keep it.", "At a charge of −2, where it isn't stable, the last carriers may be the band's own, which only so small a cell holds near the defect. The level (+1/−1) lies so near the conduction-band bottom that the charge −1 may not be stable. Only the nearest neighbours are listed, so longer bonds may be left out.", "The remaining notes are on the crystal's structure and ground state.", "At its size, the gap in r²SCAN+rVV10 is typically 20 to 40% too narrow, by our tests, and can be under half the real one."], "on_the_method": {"known_error": "Twenty donors' levels were 0.15 eV from measured ones on average, but the seven deeper than 0.1 eV were 0.4 off and the worst 1.4; formation energies were 0.5 eV off for Schottky and Frenkel pairs, nearly all in halides, and a like calculation of neutral oxygen vacancies was 0.8 eV off."}}, "run_times": {"this_property": ["Our DFT code, r²SCAN single point, 2 runs (12 atoms): 9 s (36 k-points) and 20 s (144 k-points) on 4 vCPUs (AMD EPYC).", "Our DFT code, r²SCAN single point with band energies (12 atoms, 96 k-points, bands at 140 k-points): 13 s on 16 vCPUs (AMD EPYC).", "Our DFT code, r²SCAN single point with band energies, 2 runs (12 atoms, 96 k-points): 17 s (bands at 14 k-points) and 18 s (bands at 15 k-points) on 4 vCPUs (AMD EPYC).", "Our DFT code, HSE06 single point with band energies (12 atoms, 60 k-points, bands at 6 k-points): 4.5 min on 16 vCPUs (Intel Xeon).", "Our DFT code, r²SCAN single point with band energies (12 atoms, 81 k-points, bands at 4 k-points): 16 s on 4 vCPUs (Intel Xeon).", "Our DFT code, r²SCAN DFPT Γ-point phonons, permittivity and Born charges with their ground state (12 atoms, 96 k-points, 432-point k-mesh for the density and further k-points of its own for the field's response): 5.2 min on 16 vCPUs (Intel Xeon).", "pydefect, finite-size charge corrections, 27 runs: 2 to 4 s each on 4 vCPUs, summing to 75 s.", "Its runs, timed or not, include those on the perfect crystal, and any on an element, but not those behind its hull of competing phases."]}}